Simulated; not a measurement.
{"formula": "BaMnCoAs2", "space_group": "I-4m2", "property": "altermagnetism and spin splitting", "method": {"name": "r²SCAN", "program": "dft", "known_error": "Its classing of a given order agreed with a second analysis for all 137 antiferromagnets in our tests, so it is as sure as the calculated order and structure."}, "notes": ["The remaining notes are on the crystal's structure and ground state.", "r²SCAN puts the magnetic metals Cr, Fe and Co too low in energy beside many of their compounds, so one that has been made can seem unstable, most of all where that element is among its competing phases.", "r²SCAN can give a metal moments that are too large, or that the real one lacks, and can choose the wrong order."], "caution": "The crystal's structure or ground state is in some doubt; see the notes after the results.", "values": {"is_altermagnet": false, "largest_spin_moment_within_a_sphere_μB": 3.67}, "structure": {"cell": {"a": 4.069, "c": 13.275}, "sites": [["Ba", "2a", 0, 0, 0], ["Mn", "2c", 0, 0.5, 0.25], ["Co", "2d", 0, 0.5, 0.75], ["As", "4e", 0, 0, 0.3559]], "relaxed_in": "r²SCAN", "starting_structure": "a calculated one from the Open Quantum Materials Database"}, "ground_state": {"method": "r²SCAN", "program": "dft", "energy_above_hull_meV_per_atom": 41, "magnetic_order": "antiferromagnetic"}, "notes_on_the_results": {"notes": ["In the calculated order, spins are opposed in 3/4 of the Co–Mn pairs at 2.88 Å and in half of the Co–Co pairs at 4.07 Å. The real crystal's pattern can be another.", "It isn't an altermagnet, since a translation takes one spin's atoms to the other's, which makes the two spins' bands the same at every k-point. None of the orders that were searched is one.", "The remaining notes are on the crystal's structure and ground state.", "In its magnetic order, a distortion strains the crystal by up to 1.0% and shifts atoms by up to 0.08 Å, which is averaged out in the structure that is given."]}}